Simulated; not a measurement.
{"formula": "Ni5Rh6Cu", "space_group": "Immm", "property": "magnetic ground state among collinear orders", "method": {"name": "r²SCAN", "program": "dft", "known_error": "On metals of V to Ni other than oxides and halides in our tests, it told rightly whether a magnet has a net moment or is an antiferromagnet in 82 of 96, made strong magnets' net moments 14% too large on average, and gave moments to 13 of 22 that have no magnetic order. Its competing phases and elements may have used any of our builds. Put on one zero, their energies agreed within 0.13 meV per atom in nine of ten, but about one magnetic run in fifty ended in another state."}, "notes": ["The moments are spins alone, and a site's is that within a sphere whose radius is about 0.4 of its atom's shortest bond.", "A label such as Ni1 counts that element's sites, in the structure's order.", "Moments that are too large can reverse the polarisation's sign, as they do in iron.", "In our tests r²SCAN made most magnetic metals' net moments too large, a few by over half. A weak moment can be several times too large, and even a large one may not be real."], "caution": "Some of these results are doubtful; see the notes after them.", "structure": {"cell": {"a": 3.709, "b": 7.27, "c": 11.148}, "sites": [["Ni", "2a", 0, 0, 0], ["Ni", "4i", 0, 0, 0.3283], ["Ni", "4j", 0.5, 0, 0.1684], ["Rh", "4h", 0, 0.2521, 0.5], ["Rh", "8l", 0, 0.2493, 0.1667], ["Cu", "2d", 0.5, 0, 0.5]], "relaxed_in": "r²SCAN", "starting_structure": "a calculated one from the Alexandria database"}, "values": {"magnetic_order": "ferromagnetic", "kind_of_order_is_decided_in_this_method": true, "net_moment_μB_per_formula_unit": 10.04, "magnetisation_T": 0.78, "site_moments_μB": {"Ni1": 0.99, "Ni2": 0.97, "Ni3": 1.02, "Rh1": 0.89, "Rh2": 0.92, "Cu": 0.13}, "spin_polarisation_at_fermi_level_percent": -48, "list_of_orders": [{"order": "parallel spins", "energy_meV_per_magnetic_atom": 0}, {"order": "spins opposed in all of the Ni2–Ni3 pairs at 2.57 Å (0.7 μB on Ni and 0.1 μB on Rh)", "energy_meV_per_magnetic_atom": 28}, {"order": "spins opposed in none of the Ni2–Ni3 pairs at 2.57 Å, none of the Ni3–Rh1 pairs at 2.60 Å and all of the Ni2–Rh1 pairs at 2.65 Å (0.7 μB on Ni and 0.3 μB on only 1/3 of the Rh)", "energy_meV_per_magnetic_atom": 30}, {"order": "spins opposed in all of the Ni2–Rh2 pairs at 2.55 Å, all of the Ni2–Ni3 pairs at 2.57 Å, none of the Ni3–Rh1 pairs at 2.60 Å and all of the Ni2–Rh1 pairs at 2.65 Å (0.6 μB on Ni and 0.2 μB on Rh)", "energy_meV_per_magnetic_atom": 35}]}, "ground_state": {"method": "r²SCAN", "program": "dft", "energy_above_hull_meV_per_atom": 56}, "notes_on_the_results": {"notes": ["By their coarse meshes of k-points, the list's energies can be several meV off.", "The polarisation is averaged over about 0.1 eV, and is negative since it favours the minority spin.", "This is the lowest state found from 35 collinear starts. The list's distances and energies, per Ni or Rh atom, are from rougher runs with fewer k-points, on the structure relaxed from parallel spins. With the two compared states relaxed and with the full k-points, the best other state lies 21 meV per Ni or Rh atom higher. The list leaves out further states, from +34 up.", "The ground state leaves out spin–orbit coupling, which is strong on Rh, and can change or remove the moments, and with them the order and any gap."]}}